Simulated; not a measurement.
{"formula": "CrMnZn2", "space_group": "Pm", "property": "magnetic ground state among collinear orders", "method": {"name": "r²SCAN", "program": "dft", "known_error": "On metals of V to Ni other than oxides and halides in our tests, it told rightly whether a magnet has a net moment or is an antiferromagnet in 82 of 96, made strong magnets' net moments 14% too large on average, and gave moments to 13 of 22 that have no magnetic order. Its competing phases and elements may have used any of our builds. Put on one zero, their energies agreed within 0.13 meV per atom in nine of ten, but about one magnetic run in fifty ended in another state."}, "notes": ["The moments are spins alone, and a site's is that within a sphere whose radius is about 0.4 of its atom's shortest bond.", "r²SCAN puts the magnetic metals Cr, Fe and Co too low in energy beside many of their compounds, so one that has been made can seem unstable, most of all where that element is among its competing phases.", "Plain r²SCAN's moments in the antiferromagnetic metals that we tested were about right where the measured ones are large, but 1 to 2 μB too high where those are about 2 μB or less. Plain r²SCAN also gives moments, small or large, to many metals that have no magnetic order."], "caution": "Some of these results are doubtful; see the notes after them.", "structure": {"cell": {"a": 2.665, "b": 4.261, "c": 5.013, "beta": 97.61}, "sites": [["Cr", "1a", 0, 0, 0], ["Mn", "1b", 0.1802, 0.5, 0.736], ["Zn", "1a", 0.558, 0, 0.5019], ["Zn", "1b", 0.6066, 0.5, 0.2333]], "relaxed_in": "r²SCAN", "starting_structure": "a calculated one from the Alexandria database"}, "values": {"magnetic_order": "antiferromagnetic", "kind_of_order_is_decided_in_this_method": true, "net_moment_μB_per_formula_unit": 0.0, "site_moments_μB": {"Cr": [3.19, -3.19], "Mn": [3.61, -3.61]}, "list_of_orders": [{"order": "the ground state's order (spins opposed in all of the Cr–Mn pairs at 2.59 Å, all of the Cr–Cr pairs at 2.67 Å and none of the Cr–Mn pairs at 4.23 Å)", "energy_meV_per_magnetic_atom": -442}, {"order": "spins opposed in all of the Cr–Mn pairs at 2.59 Å, all of the Cr–Cr pairs at 2.67 Å and all of the Cr–Mn pairs at 4.23 Å", "energy_meV_per_magnetic_atom": -425}, {"order": "spins opposed in all of the Cr–Mn pairs at 2.59 Å, half of the Cr–Cr pairs at 2.67 Å and half of the Cr–Mn pairs at 4.23 Å", "energy_meV_per_magnetic_atom": -368}, {"order": "Cr opposed to Mn (spins opposed in all of the Cr–Mn pairs at 2.59 Å, none of the Cr–Cr pairs at 2.67 Å and all of the Cr–Mn pairs at 4.23 Å)", "energy_meV_per_magnetic_atom": -292}, {"order": "parallel spins", "energy_meV_per_magnetic_atom": 0}]}, "ground_state": {"method": "r²SCAN", "program": "dft", "energy_above_hull_meV_per_atom": 69}, "notes_on_the_results": {"notes": ["By their coarse meshes of k-points, the list's energies can be several meV off.", "The crystal's relaxation began in space group P4mm with 4 atoms in the primitive cell, and didn't keep that symmetry.", "Spins are opposed in all of the Cr–Mn pairs at 2.59 Å and in all of the Cr–Cr pairs at 2.67 Å. The spins form (1 0 −1) layers 1.1 to 1.4 Å apart, two up and two down. In the usual tetragonal axes of the undistorted crystal, they are (100) layers.", "This is the lowest state found from 31 collinear starts. The list's distances and energies, per Cr or Mn atom, are from rougher runs with fewer k-points, on one structure close to the final one. With the two compared states relaxed and with the full k-points, this state lies 46 meV per Cr or Mn atom below the state that parallel spins led to. Some spins of a parallel start turned over by themselves, so there is no relaxed parallel state to compare with. In the list, the lowest state with parallel spins has a net 7.4 μB per formula unit, and the compared run has 0.2. The list leaves out further states, from −301 up."]}}